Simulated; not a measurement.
{"formula": "AgScTe2", "space_group": "P-4m2", "property": "refractive index and optical absorption", "method": {"name": "r²SCAN+rVV10 by independent particles, moved to HSE06's gap, without excitons, local fields, phonons or spin–orbit coupling", "program": "dft", "known_error": "In our tests on 54 crystals with direct gaps over 1.2 eV, it missed the refractive index measured below the gap by 3% on average, while Abbe numbers were about a quarter too high, and absorption near the edge was often only half the measured."}, "notes": ["Local fields would lower the index and the absorption most for light polarised perpendicular to its layers. In our tests on four layered semiconductors, that index less the one within the layers was 0.2 to 0.6 too high, so a large birefringence may be half the real one, and a small one many times too small or of the wrong sign. If p, d or f levels of Te form a band edge, spin–orbit coupling mixes them, which can shrink the spread between polarisations.", "The onsets share the error of HSE06's gap. In our tests on 80 compounds of Cu or Ag, HSE06 missed the measured gap by 0.35 eV on average, and was usually too narrow.", "The remaining notes are on the crystal's structure and ground state.", "r²SCAN+rVV10 puts Cu's and Ag's filled d levels too high, so such a compound's gap is typically 0.6 to 1.1 eV too narrow, and can close.", "With spin–orbit coupling a gap in r²SCAN+rVV10 is usually too narrow, so it needn't be nearer the real one than the gap without."], "caution": "Some of these results are doubtful; see the notes after them.", "values": {"refractive_index_at_long_wavelengths": 2.72, "electronic_permittivity": 7.38, "refractive_index_at_589_nm": 3.11, "refractive_index_at_589_nm_by_polarisation": {"across c": 3.2, "along c": 2.91}, "birefringence_at_long_wavelengths": 0.176, "birefringence_at_589_nm": 0.282, "abbe_number": null, "onset_of_direct_absorption_at_1_per_μm_eV": 2.56, "onset_above_band_gap_eV": 0.53, "onset_of_direct_absorption_at_10_per_μm_eV": 2.77, "direct_absorption_at_589_nm_per_μm": 0, "efficiency_of_an_ideal_solar_cell_0.5_μm_thick_by_direct_absorption_percent": 8.4}, "structure": {"cell": {"a": 4.544, "c": 6.036}, "sites": [["Ag", "1a", 0, 0, 0], ["Sc", "1b", 0.5, 0.5, 0], ["Te", "2g", 0, 0.5, 0.2759]], "relaxed_in": "r²SCAN+rVV10", "starting_structure": "a calculated one from the Alexandria database"}, "ground_state": {"method": "r²SCAN+rVV10", "program": "dft", "energy_above_hull_meV_per_atom": 101, "magnetic_order": "none"}, "notes_on_the_results": {"notes": ["Every transition is moved up by 0.46 eV, which makes the least direct gap 2.56 eV, as in HSE06. The band gap in HSE06 is 2.03 eV, and without phonons nothing is absorbed between the two.", "The transition across r²SCAN+rVV10's least direct gap, at Γ, is allowed: its Kane energy 2|p|²/m is 2.71 eV, as a mean over polarisations (4.1 across c and 0.00 along c). That is summed over the 3 transitions within about 0.03 eV of the lowest. Another strong transition lies only 0.14 eV higher, and isn't counted.", "Some polarisation reaches 1 per μm at 2.56 eV, and at 2.70 eV all of them do, a spread of 0.14 eV. By axis, it is first reached at 2.56 eV across c and 2.70 eV along c.", "Up to 10 eV, the mean ε₂, smoothed by 0.1 eV, has peaks of 10 at 3.1 eV, 9.8 at 4.2 eV and 7.5 at 7.5 eV.", "The mean index rises by 0.5979 from 656 to 486 nm, for an Abbe number of 3.5, which doesn't count, since the crystal absorbs at or near those wavelengths.", "Sunlight (AM1.5G) offers 13.9 mA/cm² above the band gap of 2.03 eV, of which a film 500 nm thick on a mirror, with no reflection at its front, absorbs 5.4 by direct transitions. With only the radiative loss of a perfect absorber with that gap, a film's efficiency would be 8.4%. With so indirect a gap a real film also absorbs with a phonon's help, as silicon does, and could be far more efficient.", "Spin–orbit coupling, which is left out, narrows the least direct gap by 0.17 eV, and may move the onsets by as much.", "The remaining notes are on the crystal's structure and ground state.", "Another structure of this formula, one built by analogy with a form of AgScSe₂, in space group P-3m1, lies 97 meV per atom below the crystal."]}, "run_times": {"this_property": ["HSE06 single point with band energies (4 atoms, 72 k-points, bands at 3 k-points): 14 s on 16 vCPUs (AMD EPYC).", "r²SCAN+rVV10 single point with independent-particle optics (4 atoms, 150 k-points, 75-point k-mesh for the optics, 59 bands, k·p interpolation between the k-points): 25 s on 4 vCPUs (AMD EPYC).", "r²SCAN+rVV10 single point with independent-particle optics (4 atoms, 150 k-points, 1 k-point for the optics, 14 empty bands): 13 s on 4 vCPUs (AMD EPYC).", "Together these used 6.3 vCPU-minutes."]}}